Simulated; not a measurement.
{"formula": "Ca2ZnIn3", "space_group": "Cm", "property": "relaxed structure and formation energy", "method": {"name": "r²SCAN", "program": "dft", "known_error": "On alloys and other crystals with few anions or none in our tests, it missed measured formation enthalpies by 0.05 eV per atom and volumes by 1.5% on average. Its competing phases and elements may have used any of our builds. Put on one zero, their energies agreed within 0.13 meV per atom in nine of ten, but about one magnetic run in fifty ended in another state."}, "notes": ["A learned potential took the relaxation's first steps, and DFT finished it. No distortion of lower symmetry was looked for, except any that an order of spins or orbitals brings, so the crystal may be unstable against one.", "The hull is built from a list of measured and predicted phases of these elements, in the same method. Most of those were relaxed by a learned potential and then loosely by DFT, which in a few left the potential's cell as it was.", "The states at the Fermi level are averaged over about 0.1 eV.", "A label such as Ca1 counts that element's sites, in the structure's order.", "The formation energy is relative to fcc Ca, hcp Zn and tetragonal In.", "Our list of phases has no other structure of this formula, so none was compared."], "structure": {"cell": {"a": 11.277, "b": 4.798, "c": 7.682, "beta": 132.73}, "sites": [["Ca", "2a", 0, 0, 0], ["Ca", "2a", 0.08, 0, 0.5789], ["Zn", "2a", 0.3692, 0, 0.5585], ["In", "2a", 0.3772, 0, 0.188], ["In", "2a", 0.685, 0, 0.9716], ["In", "2a", 0.7129, 0, 0.4104]], "relaxed_in": "r²SCAN", "before_relaxation": {"source": "a calculated one, made by putting other elements into a structure from the Materials Project or the Crystallography Open Database and relaxing it with the learned potential PET-OMat", "space_group": "Cm", "cell": {"a": 11.321, "b": 4.89, "c": 7.602, "beta": 131.71}, "sites": [["Ca", "2a", 0, 0, 0], ["Ca", "2a", 0.0678, 0, 0.5669], ["Zn", "2a", 0.3634, 0, 0.5614], ["In", "2a", 0.3696, 0, 0.1756], ["In", "2a", 0.6815, 0, 0.9624], ["In", "2a", 0.7078, 0, 0.4104]]}}, "values": {"formation_energy_eV_per_atom": -0.51, "energy_above_hull_meV_per_atom": 22, "cohesive_energy_eV_per_atom": 2.65, "band_gap_eV": 0.0, "states_at_fermi_level_per_eV_per_atom": 0.34, "unenhanced_sommerfeld_coefficient_mJ_per_K2_per_mol_of_atoms": 0.8, "density_g_per_cm3": 5.33, "volume_Å3_per_atom": 25.45, "magnetic_order": "none", "dimensions_of_bonding": 3, "is_polar": true, "nearest_neighbours_Å": {"Zn–In": 2.72, "In–In": 2.89, "Ca–In": 3.27}, "neighbours": {"Ca1": "9 In at 3.28 to 3.53 Å, 3 Zn (1 at 3.39 and 2 at 3.56 Å) and 2 Ca at 3.89 and 3.90 Å", "Ca2": "9 In at 3.27 to 3.66 Å, 3 Zn (2 at 3.31 and 1 at 3.37 Å) and 2 Ca at 3.89 and 3.90 Å", "Zn": "4 In (1 at 2.72, 2 at 2.73 and 1 at 2.91 Å) and 6 Ca at 3.31 to 3.56 Å", "In1": "3 In (2 at 2.89 and 1 at 2.91 Å), 1 Zn at 2.91 Å and 6 Ca (2 at 3.27, 2 at 3.44 and 2 at 3.53 Å)", "In2": "1 Zn at 2.72 Å, 3 In (2 at 2.89 and 1 at 3.17 Å) and 6 Ca at 3.28 to 3.66 Å", "In3": "2 Zn at 2.73 Å, 2 In at 2.91 and 3.17 Å and 6 Ca at 3.33 to 3.51 Å"}, "lowest_mixture_of_other_formulas": [{"formula": "CaIn2", "space_group": "P6_3/mmc", "share_of_atoms": 0.5, "formation_energy_eV_per_atom": -0.594, "structure_is_from": "the Materials Project"}, {"formula": "CaZnIn", "space_group": "Pnma", "share_of_atoms": 0.5, "formation_energy_eV_per_atom": -0.47, "structure_is_from": "OQMD"}], "energy_above_that_mixture_meV_per_atom": 22}, "notes_on_the_results": {"notes": ["The relaxed crystal is itself among the listed phases, one built by analogy with a form of Ca₂ZnGa₃.", "No moments survive from a start with parallel spins."]}, "run_times": {"relaxation_and_ground_state": ["The learned potential PET-MAD, first guess at the structure, which DFT may not use (6 atoms): 14 s on 4 vCPUs (AMD EPYC).", "r²SCAN single point, 4 runs (6 atoms): from 13 s (240 k-points, light settings) to 34 s (576 k-points) on 4 vCPUs (AMD EPYC), summing to 94 s.", "r²SCAN relaxation, 2 runs (6 atoms, 5 steps): 16 s (256 k-points) and 20 s (576 k-points) on 16 vCPUs (AMD EPYC).", "r²SCAN single point with band energies (6 atoms, 288 k-points, bands at 404 k-points): 26 s on 16 vCPUs (AMD EPYC).", "Together these used 24 vCPU-minutes."]}}